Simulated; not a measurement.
{"what": "The least recoil energy that knocks HfCl₂ off a surface, as in sputtering and in the ion step of plasma atomic layer etching", "surface": "bare monoclinic HfO₂(-111), then modified (O replaced by 2 Cl: 2 in the cell, or 1.5 per nm²)", "kick": "It's given to the group HfCl₂, led by its Hf, with ligands that it shared with its neighbours, along the outward normal. All its atoms get the same velocity, whereas a real collision usually hits one. Of a recoil of the Hf alone, only 72% would be the motion of the group as a whole, so its threshold could be quite different.", "series": "Other records change the material, its ending, the modifier, its coverage, the kicked atoms or the angle.", "method": "Born–Oppenheimer molecular dynamics in plane-wave PAW DFT, with r²SCAN in VASP, a cutoff of 400 eV and no dipole correction. It has Γ alone, Gaussian smearing of 0.08 eV, whose free energy it follows, and the PAW files Cl, Hf_pv and O.", "search": "The kicked atoms are given one common velocity, and the rest start still, at 0 K. Velocity Verlet moves them on VASP's forces, with no thermostat and a time step that keeps each move under about 0.1 Å. As bonds stretch, the electrons are solved again from spin-polarised starts, and a lower state is taken. A trial near the threshold then goes back to about where that state became the lower. The energy that it still gains is added to the outward motion of the kicked atoms and their ligands. A trial ends once the leading atom has turned back, or has come clear, with whatever it carries, by 2.5 Å more than the covalent radii's sum and at least 4 Å, or by 0.8 Å less once it's over the whole slab and pulled by under 0.2 eV/Å. One that does neither in 1.6 ps or 700 steps, or that nears the slab's next image, counts as not leaving. One that is clear counts as leaving if it has energy to spare. That is its kinetic energy along the normal, less the binding that remains and the numerical drift of the total energy, of which a hot molecule, or one with atoms that weren't kicked, is charged only its rise's share. The binding comes from the slab and the fragment calculated apart, each neutral and as it stands. Kicks are tried until one that takes it off and one that doesn't lie within 6%. That assumes that a stronger kick never does less, which can fail where the atom runs into others or can take them with it. Where that seemed likely, a weaker kick was tried too.", "limits": "This is one site and one direction, and counts only the first flight. What leaves is taken to be neutral, and the electrons stay in their lowest state that was found. Their total spin is free to change, which a real flight may be too quick for, and would then cost more. There are no vibrations, which would spread the threshold, and no spin–orbit coupling, which would lower it for a heavy open-shell atom. It isn't the ion energy at which sputtering begins, since an ion passes on only part of its energy, and that has to be turned outwards.", "check_against_measurements": "Three thresholds in r²SCAN were checked against electron-beam damage. A threshold's largest part is the energy to free an atom, which was checked by 24 elements' cohesive energies, without zero-point or spin–orbit terms. In r²SCAN those are a mean of 0.36 eV (6%) off, and the differences between elements 0.51 eV (25%), of which 94% have the right sign. The three thresholds meet the marks that were set beforehand, and those differences miss theirs, of 20%. Neither check has a surface of this sort, so it's unchecked.", "slab": "Hf₃₆Cl₄O₇₀, over 131 Å². The slab was cut from the bulk crystal, with 3 trilayers, of which the lowest is held. Its back is bare and relaxed. The modified layer is the lowest, in r²SCAN+rVV10 in our DFT code, of those that learned potentials proposed after 5,914 trial structures. A plasma leaves a layer that is less ordered, and often thicker. Its lattice is r²SCAN+rVV10's, from our DFT code. Its free atoms were relaxed in r²SCAN in VASP, to a largest force of 0.03 eV/Å.", "threshold_in_r²SCAN": {"eV": 24.6, "between_eV": [24.23, 25.56], "found": "where the spare energy vanishes, by interpolation", "the_Hf_leaves_just_above_it_as": "HfCl₂O₂"}, "the_kicked_atoms": {"about": "In r²SCAN, before the kick. Bonds are judged by distance, up to 1.25 times the covalent radii's sum, but none is counted between a compound's cations, and only one for an H on a non-metal. Bader's charges scatter by about 0.1 e between like atoms.", "kicked_mass_Da": 249.4, "depth_of_the_Hf_under_the_highest_atom_Å": 2.49, "bonds_to_the_rest_Å": {"Hf–O": [2.02, 2.06, 2.14, 2.16, 2.19, 2.22], "Cl–Hf": [2.54, 2.56, 2.88]}, "bonds_within_the_group_Å": {"Hf–Cl": [2.63, 3.41]}, "in_the_way": "Going straight, a kicked Hf would pass 1.79 Å from O 100. They're 2.06 Å apart at rest, and their covalent radii sum to 2.41. That atom is carried off too.", "Bader_charges_e": {"the_kicked_Hf": 2.6, "the_whole_group": 1.23, "mean_of_the_atoms_that_hold_it": {"Hf": 2.61, "O": -1.31}}, "the_slab's_gap_on_these_k_points_eV": 4.48}, "frozen_removal_energy": {"about": "The energy to take the kicked atoms far away with every atom frozen, theirs and the slab's, as single points on the r²SCAN structure. The slab and the free atoms are each neutral, and each the lowest that a few starting spins led to. The other methods start from r²SCAN's electronic states, and only rVV10 has long-range dispersion. Nothing relaxes, so it's more than a desorption energy.", "eV": {"r²SCAN": 22.36, "r²SCAN+rVV10": 23.01, "PBEsol": 21.77, "RPBE": 18.8, "HSE06": 22.61}, "the_methods": "agree that it costs energy", "spread_eV": 4.21, "spread_%_of_r²SCAN's": 18.8, "moments_in_r²SCAN_μB": {"free HfCl₂": 0, "the slab that is left": 2.0}}, "trials_in_r²SCAN": [{"kick_eV": 19.5, "outcome": "the Hf turned back", "after_fs": 404, "steps_calculated": 158, "highest_rise_of_the_group's_centre_Å": 4.81, "gained_by_changes_of_spin_state_eV": 0.01, "drift_of_the_total_energy_%_of_the_kick": 3.1}, {"kick_eV": 24.23, "outcome": "HfCl₂O₂ comes clear, but would fall back", "after_fs": 285, "steps_calculated": 115, "highest_rise_of_the_group's_centre_Å": 6.49, "kinetic_energy_along_the_normal_eV": 2.69, "binding_that_remains_eV": 2.72, "spare_eV": -0.2, "gained_by_changes_of_spin_state_eV": 0.01, "drift_of_the_total_energy_%_of_the_kick": 1.2}, {"kick_eV": 25.56, "outcome": "HfCl₂O₂ leaves", "after_fs": 265, "steps_calculated": 110, "highest_rise_of_the_group's_centre_Å": 6.64, "kinetic_energy_along_the_normal_eV": 3.83, "binding_that_remains_eV": 3.14, "spare_eV": 0.48, "gained_by_changes_of_spin_state_eV": 0.01, "drift_of_the_total_energy_%_of_the_kick": 1.2}, {"kick_eV": 26.97, "outcome": "HfCl₂O₂ leaves", "after_fs": 233, "steps_calculated": 102, "highest_rise_of_the_group's_centre_Å": 6.43, "kinetic_energy_along_the_normal_eV": 5.19, "binding_that_remains_eV": 2.98, "spare_eV": 1.97, "gained_by_changes_of_spin_state_eV": 0.01, "drift_of_the_total_energy_%_of_the_kick": 1.3}, {"kick_eV": 31.61, "outcome": "HfCl₂O₂ leaves", "after_fs": 194, "steps_calculated": 102, "highest_rise_of_the_group's_centre_Å": 6.41, "kinetic_energy_along_the_normal_eV": 9.2, "binding_that_remains_eV": 2.58, "spare_eV": 6.46, "gained_by_changes_of_spin_state_eV": 0.02, "drift_of_the_total_energy_%_of_the_kick": 0.8}], "the_slowest_flight_that_left": {"about": "In r²SCAN, after the kick of 25.56 eV. The rise, the kinetic energy and the pull are along the normal, for the centre of mass of the kicked atoms with any ligands that hung on them, less any that have broken away. Their moment is that within the PAW spheres, which hold only part of it.", "columns": ["fs", "rise_Å", "kinetic_energy_eV", "the_cell's_potential_energy_eV", "pull_back_eV_per_Å", "moment_μB"], "rows": [[13.28, 0.58, 22.64, 2.66, 7.56, 0.0], [24.03, 1.01, 19.4, 4.97, 7.19, 0.0], [37.47, 1.51, 16.15, 6.67, 5.64, 0.0], [53.5, 2.05, 14.01, 7.82, 2.05, 0.0], [67.67, 2.51, 13.4, 7.96, 1.37, 0.0], [84.72, 3.05, 11.95, 9.63, 4.21, 0.0], [101.85, 3.54, 9.31, 11.12, 6.09, 0.0], [121.97, 4.04, 7.04, 14.0, 3.19, 0.0], [144.97, 4.52, 4.35, 15.06, 5.04, 0.0], [172.36, 5.02, 4.46, 17.35, 0.54, 0.16], [202.36, 5.55, 4.07, 17.5, -1.72, 0.22], [229.36, 6.04, 4.06, 18.16, 2.64, 0.18], [259.12, 6.54, 3.62, 17.51, 1.32, 0.11]], "hardest_pull_eV_per_Å": 7.65, "at_a_rise_of_Å": 0.67, "as_HfCl₂O₂_comes_clear": {"angle_from_the_normal_deg": 18, "kinetic_energy_of_its_sideways_motion_eV": 0.42, "kinetic_energy_of_its_rotation_and_vibration_eV": 2.09, "kinetic_energy_of_the_slab_eV": 2.48, "largest_move_of_an_atom_of_the_slab_Å": 1.28}}, "tests_of_the_method": {"The frozen removal energy in r²SCAN on a shifted 2×2 mesh": {"eV": 22.37, "difference_eV": 0.01, "difference_%": 0.0}}, "structure": {"about": "In Å, with atoms counted from 0.", "cell": [[11.87, 0.0, 0.0], [-4.945, 11.033, 0.0], [0.0, 0.0, 23.7]], "symbols": ["O", "O", "O", "O", "O", "O", "O", "O", "O", "Hf", "Hf", "Hf", "O", "O", "O", "Hf", "Hf", "Hf", "Hf", "Hf", "Hf", "O", "O", "O", "Hf", "Hf", "Hf", "O", "O", "O", "O", "O", "O", "O", "O", "O", "O", "O", "O", "O", "O", "O", "O", "O", "O", "Hf", "Hf", "Hf", "O", "O", "O", "Hf", "Hf", "Hf", "Hf", "Hf", "Hf", "O", "O", "O", "Hf", "Hf", "Hf", "O", "O", "O", "O", "O", "O", "O", "O", "O", "O", "O", "O", "O", "O", "O", "O", "O", "Hf", "Hf", "Hf", "O", "O", "O", "Hf", "Hf", "Hf", "Hf", "Hf", "Hf", "O", "O", "O", "Hf", "Hf", "Hf", "O", "O", "O", "O", "O", "O", "O", "O", "Cl", "Cl", "Cl", "Cl"], "positions": [[-3.286, 10.529, 2.0], [2.319, 6.852, 2.0], [7.924, 3.174, 2.0], [4.985, 4.093, 2.448], [10.59, 0.416, 2.448], [-0.62, 7.771, 2.448], [4.385, 0.5, 2.553], [5.045, 7.855, 2.553], [-1.22, 4.177, 2.553], [-1.768, 9.662, 2.904], [3.837, 5.984, 2.904], [9.442, 2.306, 2.904], [2.559, 4.306, 2.949], [8.164, 0.628, 2.949], [-3.046, 7.983, 2.949], [3.79, 2.556, 3.16], [4.451, 9.911, 3.16], [-1.815, 6.234, 3.16], [0.645, 3.773, 3.445], [6.25, 0.095, 3.445], [6.91, 7.45, 3.445], [1.771, 1.988, 3.136], [2.431, 9.343, 3.136], [8.036, 5.665, 3.136], [0.579, 0.316, 3.425], [1.239, 7.671, 3.425], [6.844, 3.994, 3.425], [5.826, 2.098, 3.943], [6.486, 9.454, 3.943], [0.221, 5.776, 3.943], [0.09, 9.564, 4.154], [5.695, 5.886, 4.154], [-0.571, 2.208, 4.154], [-2.697, 10.416, 4.492], [2.908, 6.738, 4.492], [8.513, 3.06, 4.492], [3.736, 2.886, 5.114], [4.394, 10.265, 5.12], [-1.871, 6.572, 5.124], [1.029, 3.853, 5.492], [6.637, 0.17, 5.499], [7.302, 7.538, 5.491], [0.226, 0.279, 5.729], [0.898, 7.643, 5.726], [6.487, 3.947, 5.727], [5.505, 2.02, 6.03], [6.155, 9.386, 6.024], [-0.126, 5.714, 6.011], [4.226, 0.419, 6.223], [4.88, 7.786, 6.155], [-1.381, 4.106, 6.226], [0.361, 9.618, 6.308], [5.994, 5.928, 6.269], [-0.299, 2.264, 6.304], [-2.681, 10.857, 6.464], [2.952, 7.213, 6.456], [8.522, 3.538, 6.495], [-1.56, 9.034, 6.559], [4.052, 5.356, 6.583], [9.66, 1.68, 6.577], [2.78, 3.777, 6.696], [8.375, 0.118, 6.737], [-2.855, 7.452, 6.756], [1.761, 1.826, 7.04], [2.43, 9.192, 7.05], [8.042, 5.52, 7.022], [1.627, 5.62, 7.24], [7.239, 1.93, 7.258], [-3.969, 9.295, 7.263], [4.466, 2.852, 7.578], [5.128, 10.2, 7.594], [-1.076, 6.591, 7.594], [0.455, 10.075, 8.388], [6.046, 6.49, 8.248], [-0.208, 2.764, 8.368], [-2.328, 10.956, 8.586], [3.246, 7.27, 8.564], [8.86, 3.571, 8.6], [2.43, 3.694, 8.775], [-3.204, 7.382, 8.824], [1.501, 1.717, 9.161], [2.211, 9.061, 9.176], [7.675, 5.473, 9.333], [0.22, 0.164, 9.308], [0.968, 7.482, 9.628], [6.427, 3.836, 9.249], [2.014, 5.671, 9.291], [7.621, 2.026, 9.429], [-3.547, 9.376, 9.435], [4.497, 3.28, 9.518], [5.179, 10.596, 9.534], [-1.066, 6.916, 9.536], [5.698, 1.48, 9.834], [6.415, 8.863, 9.876], [0.134, 5.112, 9.813], [-0.665, 10.9, 9.869], [5.12, 7.181, 9.844], [-1.356, 3.538, 9.845], [-1.492, 8.877, 9.902], [8.012, 0.009, 8.835], [3.295, 1.745, 10.176], [-2.287, 5.42, 10.196], [6.578, 6.251, 10.748], [9.682, 1.52, 9.959], [3.886, 5.301, 10.146], [3.96, 9.021, 10.244], [-3.719, 3.203, 11.62], [0.414, 2.574, 11.395], [1.117, 9.972, 11.423], [-2.894, 10.489, 11.651]], "held_atoms": [0, 1, 2, 3, 4, 5, 6, 7, 8, 9, 10, 11, 12, 13, 14, 15, 16, 17, 18, 19, 20, 21, 22, 23, 24, 25, 26, 27, 28, 29, 30, 31, 32, 33, 34, 35], "kicked_atoms": [80, 107, 109], "direction_of_the_kick": [0, 0, 1], "moves_of_over_0.2_Å_by_the_end_of_the_trial_at_25.56_eV": {"O 50": [-0.1, 0.04, -0.21], "O 64": [0.13, 0.01, 0.18], "O 70": [0.11, 0.26, 0.09], "O 74": [-0.13, 0.37, -0.29], "O 75": [0.13, -0.06, 0.22], "O 77": [-0.18, -0.1, 0.1], "Hf 80": [0.3, -0.96, 6.94], "O 83": [0.49, -0.5, 5.79], "O 85": [-0.12, 0.1, 0.24], "Hf 87": [-0.37, 0.1, 0.12], "Hf 88": [0.16, -0.02, -0.15], "Hf 89": [-0.17, 0.18, 0.06], "Hf 90": [-0.12, 0.16, 0.12], "O 92": [-0.47, 0.02, -0.01], "O 93": [0.46, 1.13, 0.38], "Hf 95": [0.12, -0.31, 0.05], "Hf 96": [-0.29, -0.35, 0.18], "Hf 97": [0.01, -0.07, -0.27], "O 98": [-0.2, 0.03, 0.41], "O 99": [-0.02, 0.06, 0.21], "O 100": [-0.84, -0.98, 4.09], "O 103": [0.47, 0.08, 0.29], "O 104": [-0.19, -0.04, 0.44], "O 105": [0.2, -0.16, -0.12], "Cl 106": [-0.39, -0.55, 0.16], "Cl 107": [1.24, 0.7, 5.07], "Cl 108": [0.21, -0.09, 0.11], "Cl 109": [1.02, -0.4, 6.68]}}, "run_times": ["r²SCAN relaxation in VASP (110 atoms): 546 s on 32 vCPUs (Intel Xeon).", "single point in VASP (r²SCAN), 8 runs (105 to 110 atoms): 113 to 2,089 s each on 32 vCPUs (AMD EPYC, Intel Xeon).", "single points of a free atom or molecule in VASP, in several spin states (r²SCAN), 5 runs (3 to 5 atoms): 406 to 893 s each on 16 vCPUs (AMD EPYC, Intel Xeon).", "a leg of a r²SCAN trajectory in VASP, 20 runs (110 atoms): 655 to 5,356 s each on 32 vCPUs (AMD EPYC, Intel Xeon).", "single points in VASP (r²SCAN, r²SCAN+rVV10, PBEsol, RPBE), 2 runs (107 to 110 atoms): 254 to 772 s each on 32 vCPUs (AMD EPYC, Intel Xeon).", "single points of a free atom or molecule in VASP, in several spin states (r²SCAN, r²SCAN+rVV10, PBEsol, RPBE) (3 atoms): 577 s on 16 vCPUs (AMD EPYC).", "r²SCAN single point in VASP, with Bader's charges by critic2 (110 atoms): 197 s on 32 vCPUs (Intel Xeon).", "single points in VASP (r²SCAN, HSE06), 2 runs (107 to 110 atoms): 987 to 2,592 s each on 32 vCPUs (AMD EPYC, Intel Xeon).", "single points of a free atom or molecule in VASP, in several spin states (r²SCAN, HSE06) (3 atoms): 694 s on 16 vCPUs (Intel Xeon)."]}